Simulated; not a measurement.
{"formula": "GaAsO4", "space_group": "P3_121", "property": "relaxed structure and ground state", "method": {"name": "optB86b-vdW", "program": "VASP 6.6.1", "in_general": "The crystal is relaxed with density functional theory in VASP, a plane-wave PAW code, using optB86b-vdW, a nonlocal van der Waals functional, with spin. DFT starts from a learned potential's guess (PET-MAD or PET-OMat) where that lies near the starting structure, and from the starting structure too where the guess goes far. A few collinear magnetic orders are tried wherever a moment survives, and the relaxation keeps the starting symmetry unless such an order lowers it. All this is at 0 K, for perfectly ordered crystals, without zero-point energy, spin–orbit coupling or a Hubbard U. VASP gives the energies, forces and stresses, and our own optimiser moves the atoms and the cell, with the stress corrected for the finite cutoff."}, "values": {"volume_Å3_per_atom": 13.67, "density_g_per_cm3": 4.22, "formation_energy_eV_per_atom": -1.572, "band_gap_eV": 3.25, "least_direct_gap_eV": 3.31, "magnetic_order": "none"}, "structure": {"cell": {"a": 4.97, "c": 11.506}, "sites": [["Ga", "3a", 0.4481, 0, "1/3"], ["As", "3b", 0.4457, 0, "5/6"], ["O", "6c", 0.0687, 0.6766, 0.2852], ["O", "6c", 0.0903, 0.699, 0.7972]], "relaxed_in": "optB86b-vdW", "starting_structure": "a measured one from the Crystallography Open Database", "before_relaxation": {"space_group": "P3_121", "cell": {"a": 4.993, "c": 11.366}, "sites": [["Ga", "3a", 0.4504, 0, "1/3"], ["As", "3b", 0.4499, 0, "5/6"], ["O", "6c", 0.091, 0.6915, 0.2859], ["O", "6c", 0.0955, 0.6965, 0.7912]]}}, "measured": ["Measured at 293 K: a = 4.993 Å and c = 11.366 Å (Revue de Chimie Minerale 20, 338, 1983; COD 1518033). The relaxed volume is 0.3% larger. In the measured cell, the relaxed fractional coordinates put every atom within 0.10 Å of its measured place."], "notes_on_the_results": {"notes": ["Relaxed GaAsO₄: space group P3_121, 18 atoms in the primitive cell, 13.67 Å³ per atom, 4.22 g/cm³", "Neighbours: Ga has 4 O (2 at 1.85 and 2 at 1.86 Å) [GaO₄ tetrahedron, angles 104 to 114°]. As has 4 O at 1.70 Å [AsO₄ tetrahedron, angles 106 to 114°]. O1 has 1 As at 1.70 Å and 1 Ga at 1.85 Å (As–O–Ga 127°). O2 has 1 As at 1.70 Å and 1 Ga at 1.86 Å (As–O–Ga 126°).", "Formation energy: −1.572 eV per atom, from α-Ga (space group Cmce), grey As (space group R-3m) and O₂ molecules.", "Magnetism: no moments survive from a start with parallel spins.", "Band gap (optB86b-vdW): 3.25 eV, indirect, from M to Γ. The least direct gap is 3.31 eV, at Γ."]}, "run_times": {"this_calculation": ["VASP, optB86b-vdW single point, 2 runs (18 atoms): 41 s (36 k-points, spin-polarised, light settings) and 88 s (108 k-points) on 32 vCPUs.", "The learned potential PET-OMat, finite-difference Hessian to precondition DFT's relaxation (18 atoms): 12 s on 4 vCPUs (Intel Xeon).", "VASP, optB86b-vdW relaxation (18 atoms, 36 k-points, 4 steps): 3.2 min on 32 vCPUs (AMD EPYC).", "VASP, optB86b-vdW single point with band energies, 2 runs (18 atoms, 50 k-points): 47 s (bands at 27 k-points) and 92 s (bands at 78 k-points) on 32 vCPUs (AMD EPYC).", "Together these used 4.1 vCPU-hours."]}}